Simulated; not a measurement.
{"formula": "CsTlFe2Cl8", "space_group": "C2/m", "property": "refractive index and optical absorption", "method": {"name": "r²SCAN+U+rVV10 by independent particles, moved to HSE06's gap, without excitons, local fields, phonons or spin–orbit coupling", "program": "dft", "known_error": "We have no test on magnets, and in our tests on 54 other crystals with direct gaps over 1.2 eV, it missed the refractive index measured below the gap by 3% on average."}, "notes": ["In a magnet one shift for all transitions is crude, and those within an ion's own shell, which colour many such crystals, are missing. If p, d or f levels of Tl form a band edge, spin–orbit coupling mixes them, which can brighten a weak or forbidden transition, though not one that parity forbids.", "The onsets share the error of HSE06's gap. In our tests on 44 magnetic insulators of 3d metals, HSE06 missed the measured gap, mostly an edge of absorption, by 0.7 eV on average, and was usually too wide.", "The remaining notes are on the crystal's structure and ground state.", "In our tests on five chlorides and bromides, the gap in r²SCAN with a U was up to 1.5 eV too narrow.", "r²SCAN+U+rVV10 can choose the wrong magnetic order, or give one to a crystal that really has none."], "caution": "The crystal's structure or ground state is in some doubt; see the notes after the results.", "structure": {"cell": {"a": 9.933, "b": 7.133, "c": 10.779, "beta": 93.33}, "sites": [["Cs", "2a", 0, 0, 0], ["Tl", "2c", 0, 0, 0.5], ["Fe", "4i", 0.4481, 0, 0.7368], ["Cl", "4i", 0.3258, 0, 0.5595], ["Cl", "4i", 0.3415, 0, 0.9114], ["Cl", "8j", 0.0813, 0.2514, 0.7395]], "relaxed_in": "r²SCAN+U+rVV10 (U = 2.5 eV on Fe)", "starting_structure": "a calculated one from the Alexandria database"}, "values": {"refractive_index_at_long_wavelengths": 1.78, "electronic_permittivity": 3.18, "refractive_index_at_589_nm": 1.85, "refractive_index_at_589_nm_by_polarisation": {"at 23° from a": 1.82, "along b": 1.85, "at 26° from c": 1.88}, "birefringence_at_long_wavelengths": 0.05, "birefringence_at_589_nm": 0.06, "abbe_number": 14, "onset_of_direct_absorption_at_1_per_μm_eV": 3.42, "onset_above_band_gap_eV": 0.07, "onset_of_direct_absorption_at_10_per_μm_eV": 3.56, "direct_absorption_at_589_nm_per_μm": 0, "efficiency_of_an_ideal_solar_cell_0.5_μm_thick_by_direct_absorption_percent": 1.6}, "ground_state": {"method": "r²SCAN+U+rVV10", "program": "dft", "energy_above_hull_meV_per_atom": 35, "magnetic_order": "antiferromagnetic"}, "notes_on_the_results": {"notes": ["Every transition is moved up by 0.77 eV, which makes the least direct gap 3.40 eV, as in HSE06. The band gap in HSE06 is 3.35 eV, and without phonons nothing is absorbed between the two.", "The transition across r²SCAN+U+rVV10's least direct gap is weak: its Kane energy 2|p|²/m is 0.04 eV, as a mean over polarisations. That is summed over the 2 transitions within about 0.03 eV of the lowest. The first transition at that point whose mean Kane energy is 1 eV or more lies 2.80 eV higher.", "The polarisations' onsets lie close together: their spread, from where one reaches 1 per μm to where all do, is 0.07 eV.", "Up to 10 eV, the mean ε₂, smoothed by 0.1 eV, has peaks of 3.0 at 4.0 eV, 1.5 at 6.0 eV, 2.8 at 6.8 eV and 2.8 at 7.7 eV.", "The remaining notes are on the crystal's structure and ground state.", "The crystal's relaxation moved far from the starting structure."]}, "run_times": {"this_property": ["HSE06 single point with band energies (24 atoms, 12 k-points, bands at 4 k-points, spin-polarised): 88 s on 32 vCPUs (Intel Xeon).", "r²SCAN+U+rVV10 single point with independent-particle optics (24 atoms, 64 k-points, 32-point k-mesh for the optics, 262 bands, k·p interpolation between the k-points, spin-polarised): 4.7 min on 16 vCPUs (Intel Xeon).", "r²SCAN+U+rVV10 single point with independent-particle optics (24 atoms, 64 k-points, 1 k-point for the optics, 74 empty bands, spin-polarised): 2.0 min on 16 vCPUs (Intel Xeon).", "Together these used 2.6 vCPU-hours."]}}